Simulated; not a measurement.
{"material": "amorphous Zr₆₃Pd₃₇", "family": "amorphous metals", "design": {"base": "Zr", "second": "Pd", "second_percent": 37, "third": null, "third_percent": 0, "fourth": null, "fourth_percent": 0}, "nominal_atomic_percent": {"Pd": 37.0, "Zr": 63.0}, "method": "One cell of this glass, which learned potentials quenched from the melt and DFT then relaxed. One cell's values scatter about the glass's. So fast a quench leaves more disorder than a real glass has, and the composition may really crystallise or unmix. VASP then calculated the cells in r²SCAN at one k-point, without spin. A cell counts as relaxed if no force is over 0.15 eV/Å. For the moduli, our DFT code relaxed the atoms of this cell further, to a tolerance of 0.01 eV/Å, in r²SCAN at one k-point, at VASP's volume and with spin treated as in VASP. No atom moved by more than 0.03 Å. Our DFT code then relaxed the atoms again under each of six strains, at ±1%. A cell gives no moduli if an atom then moves by over 0.15 Å. One k-point is coarse for a metal, so a finer mesh could move the moduli either way. The moduli are Voigt's averages, an upper bound. Neighbours are counted within the mean of their solid-angle shells, and their means are over the atoms. The mean bond length averages each kind of bond's median. The formation energy is from the elements' crystals and molecules, whose runs had their own cutoff and k-meshes, with no correction.", "check_against_measurements": {"summary": "Against measurements on amorphous metals, this method's mean error, and its root-mean-square error in a change, were: density 3% high and 9% (31 cases); Young's modulus 9% low and 17% (58 cases, and 2 with no value). Over amorphous materials of all sorts, they were 1% high and 2% for 50 bond lengths, and 1% high and 13% for 53 coordination numbers. No formation energy or thermal conductivity was compared. Magnetisations were compared almost only for alloys rich in Fe, Co and Ni. The spins start parallel, so a dilute alloy can keep a moment here and really be no ferromagnet, as Co₄₅Y₅₅ did, with 0.12 T. Moduli for which DFT relaxed the atoms under strain, as here, weren't compared with measurements. In those that were, a learned potential proposed how the atoms shift, which relaxes them less fully, and so gives stiffer values. So this record's method is probably further below measured moduli, on average, than that comparison shows.", "properties": {"density": {"bar": "missed, with an error in a change of 9%, against a bar of 5.5% and 80% for predicting no change", "least_change_taken_as_resolved": "10%"}, "Young's modulus": {"bar": "unchecked", "least_change_taken_as_resolved": "22%"}}}, "atoms_in_the_cell": {"Pd": 37, "Zr": 63}, "density_g_per_cm3": 8.036, "youngs_modulus_gpa": 61.997, "mean_coordination": 12.4, "mean_bond_length_angstrom": 3.063, "formation_energy_ev_per_atom": -0.425, "bulk_modulus_gpa": 120.93, "shear_modulus_gpa": 21.914, "failures": [], "structure_from_the_learned_potential": {"cubic_cell_side_angstrom": 12.61, "positions_angstrom": {"Pd": [[10.36, 0.815, 8.4], [10.615, 5.384, 7.066], [2.4, 8.241, 9.376], [5.304, 1.169, 9.518], [2.58, 1.714, 2.926], [5.468, 5.536, 9.25], [5.54, 2.519, 12.466], [11.75, 0.878, 5.906], [2.344, 11.485, 2.064], [3.984, 3.52, 10.457], [6.299, 7.593, 7.351], [1.584, 8.764, 1.45], [9.099, 3.17, 8.402], [1.925, 4.22, 8.62], [4.03, 4.629, 5.407], [6.833, 3.948, 5.141], [10.57, 8.339, 10.097], [9.835, 10.602, 8.121], [7.822, 4.311, 12.576], [5.62, 10.941, 9.518], [3.52, 8.076, 12.156], [0.296, 3.236, 1.729], [3.295, 7.253, 4.68], [1.189, 11.66, 11.023], [11.417, 6.505, 11.869], [12.38, 1.313, 10.575], [0.947, 6.859, 3.518], [11.1, 1.01, 0.597], [6.725, 8.82, 4.969], [3.581, 0.826, 11.706], [7.03, 11.517, 1.867], [9.272, 9.653, 5.207], [0.128, 3.008, 4.609], [9.873, 6.71, 1.957], [6.719, 6.555, 1.875], [1.664, 8.27, 6.721], [7.744, 7.033, 9.743]], "Zr": [[4.828, 0.543, 1.856], [9.005, 11.767, 0.011], [5.805, 6.454, 4.485], [3.652, 6.546, 7.473], [6.202, 9.145, 0.123], [2.345, 1.556, 9.389], [3.517, 11.968, 4.427], [0.744, 6.058, 0.952], [8.152, 9.731, 10.44], [8.048, 0.099, 9.464], [10.329, 9.12, 0.18], [4.694, 9.561, 2.797], [10.528, 4.152, 0.606], [3.379, 10.708, 12.408], [8.059, 8.985, 2.579], [6.929, 3.242, 10.156], [9.792, 3.194, 5.671], [4.794, 2.058, 4.782], [12.507, 9.409, 8.418], [9.803, 11.673, 3.045], [6.502, 11.532, 4.618], [11.019, 11.324, 10.609], [5.167, 8.321, 9.817], [11.635, 10.62, 5.696], [9.447, 7.88, 7.712], [7.105, 1.872, 7.03], [9.155, 12.531, 6.057], [7.996, 1.817, 0.986], [5.505, 3.861, 2.264], [2.305, 4.324, 3.39], [11.858, 7.553, 5.784], [8.451, 4.375, 2.947], [0.142, 12.422, 8.309], [11.367, 8.679, 3.029], [2.658, 5.937, 10.826], [0.264, 3.876, 11.189], [4.672, 12.607, 7.17], [0.052, 6.395, 8.939], [3.017, 3.739, 0.465], [11.456, 5.154, 3.648], [4.295, 9.505, 6.176], [6.133, 12.307, 11.78], [7.674, 1.457, 3.828], [7.554, 5.191, 7.388], [1.617, 9.522, 4.067], [4.483, 3.325, 7.707], [3.753, 6.605, 1.81], [7.162, 10.26, 7.382], [2.94, 10.834, 9.207], [8.988, 6.785, 4.798], [1.985, 1.847, 6.229], [8.488, 6.9, 12.297], [10.535, 2.026, 3.002], [0.404, 0.118, 3.655], [1.224, 5.144, 6.122], [12.343, 11.016, 1.073], [5.506, 5.659, 12.012], [9.882, 2.101, 10.963], [1.258, 1.033, 0.38], [0.664, 8.836, 11.447], [9.948, 5.193, 9.97], [12.069, 3.094, 8.175], [1.788, 11.268, 6.484]]}}, "structure_relaxed_by_dft": {"cubic_cell_side_angstrom": 12.602, "positions_angstrom": {"Pd": [[10.303, 0.873, 8.324], [10.586, 5.385, 7.008], [2.349, 8.314, 9.367], [5.254, 1.141, 9.513], [2.624, 1.761, 2.837], [5.374, 5.53, 9.294], [5.51, 2.517, 12.427], [11.678, 0.787, 5.797], [2.4, 11.524, 1.999], [3.896, 3.503, 10.503], [6.182, 7.523, 7.442], [1.56, 8.806, 1.387], [9.155, 3.238, 8.467], [1.914, 4.263, 8.666], [4.015, 4.693, 5.503], [6.816, 4.015, 5.17], [10.535, 8.265, 10.114], [9.838, 10.575, 8.123], [7.849, 4.255, 12.505], [5.617, 10.893, 9.693], [3.563, 8.052, 12.203], [0.307, 3.21, 1.763], [3.284, 7.262, 4.636], [1.187, 11.626, 10.861], [11.569, 6.453, 11.787], [12.28, 1.309, 10.512], [0.944, 6.865, 3.512], [11.074, 0.99, 0.566], [6.852, 8.66, 5.094], [3.563, 0.809, 11.67], [7.02, 11.5, 1.941], [9.334, 9.618, 5.216], [0.119, 2.971, 4.632], [9.914, 6.725, 2.049], [6.694, 6.569, 1.833], [1.648, 8.422, 6.649], [7.687, 7.021, 9.826]], "Zr": [[4.826, 0.545, 1.819], [8.984, 11.69, 0.085], [5.777, 6.46, 4.385], [3.553, 6.632, 7.489], [6.283, 9.139, 0.091], [2.325, 1.555, 9.341], [3.633, 11.966, 4.345], [0.749, 6.035, 0.985], [8.193, 9.721, 10.442], [8.014, 0.083, 9.433], [10.324, 9.113, 0.195], [4.776, 9.543, 2.711], [10.54, 4.176, 0.649], [3.349, 10.706, 12.311], [8.067, 8.927, 2.597], [6.872, 3.249, 10.132], [9.78, 3.138, 5.681], [4.755, 2.185, 4.752], [12.496, 9.432, 8.396], [9.8, 11.701, 3.144], [6.6, 11.341, 4.635], [10.999, 11.317, 10.667], [5.095, 8.308, 9.845], [11.669, 10.581, 5.647], [9.45, 7.881, 7.708], [7.141, 1.983, 7.108], [9.075, 12.473, 6.084], [7.95, 1.795, 1.047], [5.544, 3.845, 2.262], [2.319, 4.331, 3.448], [11.842, 7.527, 5.738], [8.44, 4.345, 2.988], [0.077, 12.448, 8.212], [11.425, 8.776, 2.967], [2.591, 5.984, 10.839], [0.274, 3.855, 11.166], [4.847, 0.017, 7.098], [0.011, 6.4, 8.927], [3.003, 3.767, 0.487], [11.456, 5.072, 3.699], [4.35, 9.501, 6.081], [6.198, 12.346, 11.809], [7.563, 1.426, 3.893], [7.537, 5.183, 7.463], [1.664, 9.511, 3.999], [4.476, 3.334, 7.741], [3.694, 6.59, 1.824], [7.1, 10.125, 7.494], [3.017, 10.91, 9.057], [8.985, 6.715, 4.825], [2.042, 1.846, 6.236], [8.577, 6.811, 12.36], [10.451, 1.993, 2.958], [0.469, 0.14, 3.605], [1.209, 5.122, 6.165], [12.333, 11.084, 1.022], [5.523, 5.681, 12.029], [9.789, 2.081, 11.013], [1.234, 1.056, 0.253], [0.609, 8.854, 11.454], [9.92, 5.199, 10.015], [12.093, 3.097, 8.124], [1.823, 11.326, 6.371]]}}, "run_times": ["tight r²SCAN relaxation in our DFT code, 6 runs (100 atoms): 35 to 92 s each on 16 vCPUs (AMD EPYC).", "r²SCAN relaxations in our DFT code at a strain of each sign, 25 runs (100 atoms): 87 to 355 s each on 16 vCPUs (AMD EPYC, Intel Xeon)."]}